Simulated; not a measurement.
{"formula": "HfTi2O", "space_group": "Cmmm", "property": "phonon-limited electrical resistivity", "method": {"name": "Harmonic phonons and their coupling to the electrons by linear response in r²SCAN, without spin–orbit coupling, and then the Boltzmann equation, whose result our own script scales to the converged plasma energy", "program": "dft", "known_error": "In our tests it gave 0.35 to 1.6 times the measured resistivities of 37 compounds, and typically 0.85 times."}, "notes": ["Hf and Ti are ordered here on sites with like surroundings, over which a real sample may mix them at random. The resistivity is the ordered model's. Scattering by disorder is left out, and can far outweigh the phonons', so the disordered alloy's may be many times higher.", "The mesh of phonons stands for a supercell 12 Å wide. The electrons' smearing of 0.4 eV, with which the phonons were calculated, can hide a weak charge-density wave. For the sums over the Fermi surface, the phonons and their coupling were interpolated onto a much denser mesh.", "The resistivity that is given without an axis is the inverse of the conductivity's mean over directions, the mean free path is a mean too, and the plasma energy a root mean square.", "In our tests on 20 superconductors, λ in r²SCAN was typically 1.5 times the value inferred from experiment."], "caution": "Some of these results are doubtful; see the notes after them.", "structure": {"cell": {"a": 4.628, "b": 8.333, "c": 3.007}, "sites": [["Hf", "2a", 0, 0, 0], ["Ti", "4j", 0, 0.3275, 0.5], ["O", "2b", 0.5, 0, 0]], "relaxed_in": "r²SCAN", "starting_structure": "a calculated one, made by putting other elements into a structure from the Materials Project or the Crystallography Open Database and relaxing it with the learned potential PET-OMat"}, "values": {"resistivity_300K_microohm_cm": 23, "resistivity_by_axis_300K_microohm_cm": {"a": 15, "b": 27, "c": 35}, "resistivity_rise_300K_percent_per_K": 0.4, "resistivity_77K_microohm_cm": 2.4, "resistivity_of_8nm_wire_along_best_of_three_axes_300K_microohm_cm": 24, "current_weighted_mean_free_path_300K_nm": 7.0, "drude_lifetime_300K_fs": 15, "electronic_thermal_conductivity_by_wiedemann_franz_300K_W_per_m_K": 32, "plasma_energy_eV": 3.8, "plasma_energy_by_axis_eV": {"a": 4.5, "b": 3.5, "c": 3.4}, "root_mean_square_fermi_speed_1e6_m_per_s": 0.41, "states_of_both_spins_at_fermi_level_per_eV_per_atom": 0.49, "electron_phonon_coupling_lambda": 0.29, "transport_electron_phonon_coupling": 0.33, "phonon_energy_below_which_half_of_the_transport_coupling_lies_meV": 26, "phonon_energy_below_which_half_of_the_resistivity_at_77K_lies_meV": 18}, "ground_state": {"method": "r²SCAN", "program": "dft", "energy_above_hull_meV_per_atom": 0, "magnetic_order": "none"}, "notes_on_the_results": {"notes": ["In μΩ cm, the resistivity is 1207 times the transport coupling, λ_tr, over the square of the plasma energy in eV, times 0.90 for how fully 300 K excites the phonons, and times 0.95 for the rest: the current favours the states that scatter least, and the bands change within kT of the Fermi level. The rise with temperature and the value at 77 K are by Ziman's formula, which at 77 K lay 10 to 80% above the full Boltzmann equation in our tests.", "The wire is a square one along a, the best of three directions at right angles, whose walls scatter every electron diffusely. Wires in other directions may differ: in our two tests on cubic metals, they gave up to 7% more in NiAl, and about twice as much in ReO₃.", "The mean free path isn't scaled to the converged plasma energy, and its convergence with the mesh for the Fermi surface wasn't checked. With an eighth of the points on the mesh for the Fermi surface, the resistivity comes out within 1%, and the wire's differs by under 1%. The full mesh's density of states is within 3% of the converged one. The phonons' own mesh wasn't refined. At q = (0.5, 0.5, 0) and q = (0.5, 0.5, 0.5) in the reciprocal axes of the cell that is given, where a distortion would double the primitive cell, the phonons are merely interpolated, so an instability there could be missed."]}, "run_times": {"this_property": ["r²SCAN single point (4 atoms, 150 k-points): 5 s on 4 vCPUs (Intel Xeon 6975P-C).", "r²SCAN relaxation, 2 runs (4 atoms, 4 steps): 8 s (648 k-points) and 26 s (3,672 k-points) on 4 vCPUs (AMD EPYC 9R45).", "r²SCAN DFPT electron–phonon coupling with its ground state, Boltzmann resistivity and Eliashberg equations (4 atoms, 864 k-points, 32-point q-mesh, 16,384-point fine k- and q-mesh): 18 min on 60 vCPUs (Intel Xeon).", "Together these used 18 vCPU-hours."]}}